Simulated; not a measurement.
{"formula": "SrNiAs", "space_group": "I4_1md", "property": "plasma frequency and Fermi velocity", "method": {"name": "r²SCAN", "program": "The DFT code and BoltzTraP2 26.3.1", "known_error": "In our tests on 28 metals, its plasma frequencies missed the measured ones by 13% in the median and were mostly too high, most of all in the magnets Fe and FeSn, at 1.7 and 2.6 times the measured."}, "notes": ["BoltzTraP2 interpolated the bands from 387 irreducible k-points. The sums over the Fermi surface are at 300 K, without spin–orbit coupling. The plasma frequency is Drude's, unscreened. All electrons are taken to have one mean free path λ, which isn't calculated. Correlations that make electrons heavier are left out."], "caution": "The crystal's structure or ground state is in some doubt; see the notes after the results.", "values": {"plasma_frequency_eV": 3.28, "rms_fermi_velocity_1e5_m_per_s": 3.89, "resistivity_times_mean_free_path_1e-16_ohm_m2": 18.1, "lowest_plasma_frequency_eV": 3.14, "highest_plasma_frequency_eV": 3.36, "resistivity_times_mean_free_path_along_best_axis_1e-16_ohm_m2": 16.5, "resistivity_times_mean_free_path_along_worst_axis_1e-16_ohm_m2": 22.8}, "structure": {"cell": {"a": 4.235, "c": 14.131}, "sites": [["Sr", "4a", 0, 0, 0], ["Ni", "4a", 0, 0, 0.4141], ["As", "4a", 0, 0, 0.5819]], "relaxed_in": "r²SCAN", "starting_structure": "a calculated one from the Alexandria database"}, "ground_state": {"method": "r²SCAN", "program": "dft", "energy_above_hull_meV_per_atom": 42, "magnetic_order": "none"}, "notes_on_the_results": {"notes": ["The plasma frequency is 3.36 eV in the ab plane and 3.14 along c, with a root mean square of 3.28. On their own k-mesh, these sums have 0.57 states per eV and atom at the Fermi level.", "The resistivity times λ is 16.5 × 10⁻¹⁶ Ω m² in the ab plane and 22.8 along c, with a harmonic mean of 18.1.", "The remaining notes are on the crystal's structure and ground state.", "Another structure of this formula, one built by analogy with a form of SrPdAs, in space group P6_3/mmc, lies 32 meV per atom below the crystal."]}, "run_times": {"this_property": ["r²SCAN single point with band energies, 2 runs (6 atoms, 400 k-points): 31 s (bands at 65 k-points) and 46 s (bands at 161 k-points) on 4 vCPUs (Intel Xeon).", "r²SCAN single point with band energies, 3 runs (6 atoms, 400 k-points): from 18 s (bands at 387 k-points) to 29 s (bands at 320 k-points) on 16 vCPUs (Intel Xeon), summing to 70 s.", "BoltzTraP2, band interpolation and Boltzmann transport, 3 runs (6 atoms, 3 bands): from 3 s (65 irreducible k-points) to 4 s (387 irreducible k-points) on 4 vCPUs (AMD EPYC), summing to 10 s.", "Together these used 24 vCPU-minutes."]}}